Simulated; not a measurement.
{"material": "amorphous Al₇₀Mg₃₀ oxide", "nominal_atomic_percent": {"Al": 29.79, "Mg": 12.77, "O": 57.45}, "how_its_cells_were_made": "The learned potential PET-MAD-S 1.6 cooled 6 melts of about 101 atoms (starting temperature 3000 to 3600 K) at 66 to 78 K/ps, with its pressure corrected to DFT's, to 45% of their starting temperature, and then to 300 K in a few ps. VASP, in r²SCAN+rVV10 without spin, then relaxed each glass's atoms and volume at 0 K. Springs kept the hot anions from pairing. So fast a quench leaves more disorder than a real glass has, and the composition may really crystallise or unmix.", "cell": "Number 3 of 6. One cell's values scatter about the glass's.", "atoms_in_the_cell": {"Al": 30, "Mg": 13, "O": 58}, "structure": {"method": "A learned potential's quench, last relaxed in r²SCAN+rVV10 by our DFT code.", "cubic_cell_side_angstrom": 10.399, "positions_angstrom": {"Al": [[0.95, 9.06, 2.03], [3.37, 3.25, 9.65], [10.15, 7.16, 0.11], [0.74, 1.67, 3.28], [5.87, 3.64, 8.09], [2.1, 5.68, 0.87], [1.28, 0.18, 7.66], [3.31, 1.15, 5.45], [8.35, 0.14, 7.13], [5.22, 8.57, 9.93], [5.01, 6.86, 4.95], [4.06, 5.91, 9.16], [6.06, 0.34, 2.06], [7.38, 4.76, 2.43], [1.88, 3.2, 7.44], [9.25, 7.25, 3.11], [0.66, 2.89, 0.36], [9.37, 5.98, 7.32], [3.23, 1.88, 2.26], [6.28, 7.73, 2.27], [7.82, 2.51, 0.12], [0.05, 4.67, 2.87], [6.81, 7.87, 6.88], [2.88, 0.19, 10.28], [2.06, 6.96, 3.8], [3.8, 3.73, 4.6], [1.34, 7.5, 8.33], [3.42, 8.44, 6.56], [7.29, 4.94, 5.36], [8.31, 8.34, 9.01]], "Mg": [[3.64, 9.17, 2.7], [0.41, 4.5, 5.47], [7.42, 5.5, 9.85], [6.64, 2.25, 5.02], [0.53, 9.35, 5.23], [2.64, 5.74, 6.67], [5.78, 9.66, 4.93], [5.54, 1.2, 9.54], [4.38, 5.19, 2.24], [8.58, 3.34, 7.54], [8.72, 9.87, 3.37], [9.91, 0.15, 10.17], [9.92, 1.8, 5.66]], "O": [[10.4, 3.2, 3.84], [3.58, 1.8, 0.41], [4.63, 2.28, 5.24], [4.4, 0.57, 2.58], [1.41, 1.95, 1.69], [0.75, 4.49, 1.26], [0.82, 5.76, 4.0], [9.53, 2.12, 0.06], [8.41, 7.14, 10.36], [6.16, 5.99, 2.07], [3.88, 9.93, 5.6], [6.9, 0.41, 3.63], [6.7, 1.3, 0.77], [5.69, 5.21, 8.87], [7.87, 8.19, 2.65], [3.13, 7.17, 8.0], [5.8, 9.09, 1.21], [8.92, 5.54, 2.79], [3.11, 4.55, 8.15], [3.05, 7.12, 5.28], [7.15, 2.65, 8.89], [1.63, 2.98, 9.3], [1.31, 6.5, 9.94], [10.14, 0.14, 6.82], [5.13, 8.11, 3.63], [6.77, 6.6, 5.41], [0.71, 6.27, 7.15], [6.5, 8.22, 8.75], [8.96, 5.01, 5.9], [3.67, 3.47, 2.85], [10.32, 8.36, 9.2], [0.17, 3.15, 6.93], [4.59, 2.56, 8.56], [8.84, 4.96, 8.62], [4.37, 7.15, 10.35], [2.28, 1.45, 6.9], [1.38, 0.29, 9.37], [8.47, 7.47, 7.44], [2.42, 9.5, 1.18], [7.11, 3.89, 3.92], [0.17, 7.43, 1.8], [2.35, 1.43, 3.97], [4.63, 5.24, 4.44], [10.19, 0.56, 4.21], [3.49, 4.73, 0.27], [2.82, 6.41, 2.3], [6.58, 3.86, 6.53], [7.57, 4.04, 0.88], [9.98, 10.06, 1.68], [1.82, 8.72, 3.58], [8.1, 1.71, 6.33], [2.39, 3.99, 5.73], [4.33, 10.01, 9.43], [5.1, 7.9, 6.43], [7.19, 9.52, 6.28], [1.75, 8.97, 7.05], [9.67, 8.26, 4.41], [8.38, 10.14, 8.87]]}}, "density": {"method": "The volume that VASP's r²SCAN+rVV10 gave after the learned potential's quench.", "known_error": "It was 4% from the measured density (root mean square) in 45 oxide glasses and dense films.", "g_per_cm3": 3.03}, "thermal_conductivity": {"method": "Calculated by the harmonic theory of Allen and Feldman, in r²SCAN+rVV10 without spin, by our plane-wave PAW DFT code. That relaxed the cell's atoms again at its volume, to 0.003 eV/Å, and found its force constants by perturbation theory, at 500 eV and Γ. They were interpolated to 4×4×4 wavevectors, with the long-ranged forces of the Born charges. A mode's diffusivity sums its couplings to the others by the heat flux, and we gave that sum's delta function a Gaussian's standard deviation of 1.4 meV, which is four spacings of the lower half of the modes. The modes have Bose–Einstein statistics, and the structure is frozen at every temperature. Anharmonicity, the long free paths of sound waves, any electrons' heat and a film's interfaces are left out.", "known_error": "It usually reads low, and it failed its check on films. For about 55 bulk oxide glasses at room temperature, it gave a median 0.8 of the measured value, and 0.65 to 1.1 for eight in ten. About a quarter of those were measured as diffusivities, which we multiplied by our own heat capacities. For 19 oxide and nitride films the median was 0.8 too, but that range was 0.5 to 1.6, and it predicted the changes between one laboratory's films no better than assuming none. In–Zn and In–Ga–Zn oxides read 0.45 to 0.75, and no oxide of Hf or Zr could be checked. Other temperatures are nearly unchecked, and the cold values can be much lower still, as Si₃N₄'s was at 100 K.", "cautions": ["Some of these results are doubtful; see the notes after them."], "at_300_k_w_per_m_k": 1.49, "along_x_y_and_z_at_300_k_w_per_m_k": [1.52, 1.58, 1.35], "by_temperature_w_per_m_k": {"100 K": 0.586, "150 K": 0.924, "200 K": 1.17, "250 K": 1.36, "300 K": 1.49, "400 K": 1.65, "500 K": 1.75, "600 K": 1.8}, "notes_on_the_results": {"cautions": ["In this cell, halving or doubling the Gaussian changes the value at 100 K by 10%."]}}, "dielectric_response": {"method": "Perturbation theory in r²SCAN+rVV10 by our DFT code, on a shifted 2×2×2 mesh, with the ions' part from the harmonic modes at Γ. One soft mode can dominate that part in a cell.", "known_error": "These weren't themselves checked against measurements. In 356 oxide cells both constants were a median 2% above those of a method in VASP, whose static constant erred by about 25% against measured oxides. That one was 1.6 to 1.8 times too high for five of nine films with much La or Zr, and only 0.4 to 0.6 of the four highest measured constants, those of Nb₂O₅, SrTa₂O₆, LaLuO₃ and a bismuth borate.", "electronic_dielectric_constant": 2.78, "static_dielectric_constant": 9.17, "mean_born_charges_e": {"Al": 2.66, "Mg": 2.0, "O": -1.82}}, "run_times": ["r²SCAN+rVV10 relaxation, perturbation theory with a field and Allen–Feldman sums in our DFT code (101 atoms): 390 s on 16 vCPUs (AMD EPYC)."]}